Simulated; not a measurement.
{"material": "amorphous SiO₂/largely crystalline HfO₂ with an oxide layer of 50% Dy and 50% Ta", "family": "dipole layers between amorphous silica and largely crystalline hafnia", "design": {"dopant": "Ta", "codopant": "Dy", "share": 50}, "added_cations_1e14_per_cm2": {"Dy": 3.63, "Ta": 3.63}, "method": "Learned potentials made this structure. NEP89 quenched the two films, and PET-MAD relaxed them, and then, with every mass set to 25 u, melted the middle of the stack at 5000 K, held it at 3200 K for 4.5 ps, cooled it to 1400 K in 9 ps and then to 100 K, and relaxed it. r²SCAN in our DFT code at 500 eV (PAW, Γ point, dipole correction) then relaxed it for up to 12 steps, towards 0.12 eV/Å. Atoms tagged 0 stayed where the potentials put them, and those tagged 2 moved as one body. The undoped stacks' and crystalline oxides' values were calculated beforehand in our DFT code, with the same PAW files. A threshold shift is the vacuum step of a blank, which is the same stack with a layer of HfO₂, less this stack's. The learned potential is poor for open 4f shells, so it melted Y in place of Dy, and only the DFT relaxation tells the two apart. There Dy is trivalent, with its 4f electrons held in the core, so their levels are left out of the gap.", "check_against_measurements": "This method missed its check: for six elements, differences between mean shifts were 0.32 V off, where 0.25 was allowed and predicting no change gives 0.44. That supports a large change's direction, and not its size. The other quantities are unchecked. Measured with Dy alone, in other stacks: about −0.25 V from a 1 nm cap, of which an unknown share reached the interface (Van Elshocht et al., Journal of Vacuum Science and Technology B 27, 209, 2009).", "limits": "There is no silicon channel, gate metal or fixed charge, and the layer was put at the interface by hand. The potentials have no explicit long-range electrostatics. PET-MAD's energies favour large dipoles more than r²SCAN's do, so it probably exaggerates differences between layers. The slab's free faces can set its gap. The melt's height is fixed by an assumed volume for each oxide, which the added thickness mostly repeats.", "note": "This is one small glass. Its step scatters from glass to glass by 0.6 to 1.2 V, depending on the layer, so only the mean of many is a prediction. A state's shares are as our DFT code divides it among the atoms, and another division would give other shares.", "caution": "Some of these results are doubtful; see the notes after them.", "zero_of_the_shifts": "The blank only adds HfO₂ to HfO₂, which should shift nothing, yet its vacuum step lies 0.26 ± 0.05 V from that of the stack with no layer, for an unknown cause. So the zero of these shifts is unsure by about that much, and those from the blank were mostly more negative than the measured ones. This layer's mean shift is negative from the blank and positive from the stack with no layer, so the calculation doesn't show which way it moves a threshold.", "threshold_shift_of_all_cells_V": {"mean": -0.116, "standard_error": 0.074, "cells": 128, "mean_from_the_stack_with_no_layer": 0.149}, "r2SCAN": {"vacuum_step_hafnia_less_silica_eV": -1.734, "slab_gap_eV": 3.676, "highest_filled_state_shares": {"Si": 0.0, "O": 0.94, "Hf": 0.05, "Dy": 0.0, "Ta": 0.0}, "lowest_empty_state_shares": {"Si": 0.0, "O": 0.39, "Hf": 0.3, "Dy": 0.0, "Ta": 0.3}, "threshold_shift_V": -0.183, "largest_force_left_eV_per_angstrom": 0.199, "dopants": {"Dy": {"effective_coordination_number": 5.36, "oxygen_bond_angstrom": 2.266, "share_of_its_oxygens_on_Si": 0.25, "share_of_its_oxygens_on_Hf": 0.6}, "Ta": {"effective_coordination_number": 4.7, "oxygen_bond_angstrom": 1.93, "share_of_its_oxygens_on_Si": 0.14, "share_of_its_oxygens_on_Hf": 0.71}}, "Si_O_Si_bridges": 44, "oxygens_on_one_Si": 8, "O_O_bonds": 0}, "structure_from_the_learned_potentials": {"cell_angstrom": [10.5, 10.5, 29.0], "elements": "Si Si O O Si O Si O O O O O Si O O O Si O O O O Si O O Si O O O O O Si O O O O O O Si O O Si O O O Si O O O O O O Si O Si O O O Si O Si Si O Si Si Si Si Si O Si O Si O O O O Hf O Hf O O Hf O O Hf Hf Hf O Hf Hf O Hf O O O O O O O O Hf Hf O O O Hf Hf O Hf O O O O O Hf O O Hf Hf O O O Hf O O O O O Hf O O O Hf Hf O O O O Hf Hf Hf O O O O O Dy Dy O Dy Ta O O O O O O O Dy O Ta O O O O O Ta O Ta", "tags": "111011001010100101001111001110011000111011100111001000000111101000000110222122221111121121111222212122212212221121122211112111211122212211212121111111111111111111111111", "positions_angstrom": [[10.318, 9.714, 9.653], [9.342, 0.031, 12.568], [9.691, 8.222, 9.474], [8.092, 8.083, 7.638], [0.018, 2.043, 8.704], [6.58, 7.156, 13.205], [3.524, 4.917, 7.663], [3.116, 3.634, 6.719], [3.312, 8.334, 10.556], [4.098, 6.416, 5.171], [3.748, 0.432, 10.717], [0.769, 2.7, 5.742], [2.845, 7.196, 11.684], [2.774, 8.664, 6.141], [2.64, 6.227, 7.304], [7.697, 1.405, 9.561], [5.498, 5.743, 5.804], [1.448, 9.778, 9.763], [1.29, 6.825, 5.216], [4.812, 10.078, 5.735], [3.641, 5.812, 11.391], [3.252, 4.436, 10.666], [0.11, 0.088, 13.501], [6.112, 1.762, 11.55], [6.309, 0.128, 5.929], [5.06, 5.32, 7.31], [5.347, 4.746, 13.405], [1.662, 4.268, 10.642], [3.659, 4.534, 9.158], [6.863, 2.955, 7.373], [2.055, 2.389, 6.698], [5.174, 1.997, 9.146], [1.239, 6.794, 11.682], [10.346, 6.828, 7.557], [1.585, 2.335, 8.256], [8.13, 5.674, 8.651], [8.261, 5.336, 16.341], [7.629, 2.097, 11.031], [8.576, 1.588, 12.322], [6.619, 6.899, 5.747], [0.72, 3.233, 11.425], [10.092, 0.459, 8.579], [6.665, 5.72, 11.099], [3.594, 10.123, 8.17], [2.75, 7.057, 5.91], [8.891, 1.136, 15.494], [7.956, 3.631, 10.619], [8.246, 9.469, 13.153], [6.418, 1.572, 5.17], [9.166, 7.465, 5.316], [3.225, 8.939, 15.663], [3.431, 10.082, 6.564], [10.021, 4.987, 5.805], [7.791, 7.989, 6.03], [2.642, 0.963, 6.2], [6.151, 4.342, 5.196], [6.517, 0.387, 7.514], [10.394, 5.958, 12.152], [9.685, 10.169, 11.052], [3.06, 9.761, 9.727], [4.712, 1.79, 10.686], [9.66, 3.036, 7.725], [7.986, 5.215, 10.298], [9.029, 7.041, 8.477], [10.364, 6.546, 5.946], [6.956, 3.012, 5.74], [6.589, 1.735, 8.4], [8.534, 3.008, 5.343], [9.867, 3.431, 6.151], [4.095, 1.941, 13.51], [6.601, 5.571, 12.759], [7.341, 9.453, 5.477], [5.817, 7.59, 23.824], [8.209, 9.339, 21.816], [3.009, 0.589, 23.771], [10.081, 6.216, 15.534], [5.488, 2.34, 22.013], [9.626, 0.586, 22.302], [5.816, 0.59, 23.824], [2.96, 9.341, 21.814], [10.456, 6.266, 19.395], [4.556, 7.377, 20.082], [9.11, 0.646, 20.165], [6.581, 1.108, 16.412], [3.823, 2.441, 19.542], [6.961, 9.339, 23.401], [2.118, 1.348, 15.496], [7.331, 1.811, 19.85], [4.375, 7.59, 22.297], [4.71, 1.806, 16.084], [8.308, 9.337, 19.646], [10.482, 4.236, 15.68], [0.072, 2.202, 17.574], [5.488, 5.839, 22.012], [2.959, 2.341, 21.815], [0.567, 0.586, 23.827], [2.959, 5.843, 21.815], [3.113, 9.276, 18.304], [8.257, 4.091, 23.776], [7.071, 6.8, 17.175], [1.713, 5.837, 23.402], [5.816, 4.091, 23.826], [0.238, 9.338, 22.014], [0.913, 9.811, 16.828], [6.962, 5.839, 23.402], [1.712, 2.337, 23.402], [10.224, 4.371, 19.66], [6.962, 2.339, 23.402], [0.567, 4.088, 23.83], [3.008, 4.089, 23.77], [1.926, 6.824, 19.177], [2.83, 4.235, 18.518], [8.209, 2.341, 21.818], [3.702, 7.117, 15.09], [7.88, 4.748, 13.268], [3.009, 7.59, 23.773], [9.625, 7.587, 22.302], [4.376, 4.091, 22.298], [3.552, 6.7, 17.242], [8.25, 6.025, 18.817], [7.917, 1.874, 17.864], [1.824, 8.001, 17.298], [0.237, 5.838, 22.015], [1.626, 6.83, 15.549], [2.765, 1.668, 18.071], [9.58, 7.818, 20.237], [0.236, 2.338, 22.017], [4.934, 9.375, 19.283], [7.502, 3.835, 19.839], [8.425, 7.81, 15.673], [0.569, 7.587, 23.827], [1.714, 9.336, 23.401], [9.625, 4.087, 22.303], [6.785, 8.211, 18.704], [8.258, 7.59, 23.777], [8.258, 0.588, 23.775], [6.618, 10.439, 19.928], [3.368, 0.247, 16.79], [4.376, 0.591, 22.299], [6.657, 5.521, 20.029], [5.487, 9.34, 22.011], [8.861, 9.863, 17.79], [8.209, 5.842, 21.817], [5.751, 7.358, 15.656], [9.962, 6.566, 13.577], [8.843, 3.172, 14.228], [1.946, 3.25, 16.606], [5.304, 10.322, 17.503], [2.206, 0.667, 13.48], [4.863, 3.197, 14.548], [10.449, 4.293, 12.44], [6.764, 2.745, 15.06], [6.479, 10.036, 15.119], [9.317, 5.968, 10.907], [1.42, 2.187, 12.354], [3.94, 3.097, 11.206], [4.656, 4.428, 20.204], [8.954, 3.852, 17.928], [3.561, 4.296, 15.379], [9.971, 0.569, 16.912], [3.331, 7.621, 13.178], [10.351, 2.509, 10.25], [10.476, 6.945, 17.494], [5.59, 2.272, 18.86], [5.672, 5.703, 18.243], [7.222, 8.485, 14.416], [4.146, 0.538, 20.23], [3.67, 5.887, 18.959]]}, "structure_after_r2SCAN": {"cell_angstrom": [10.5, 10.5, 29.0], "elements": "Si Si O O Si O Si O O O O O Si O O O Si O O O O Si O O Si O O O O O Si O O O O O O Si O O Si O O O Si O O O O O O Si O Si O O O Si O Si Si O Si Si Si Si Si O Si O Si O O O O Hf O Hf O O Hf O O Hf Hf Hf O Hf Hf O Hf O O O O O O O O Hf Hf O O O Hf Hf O Hf O O O O O Hf O O Hf Hf O O O Hf O O O O O Hf O O O Hf Hf O O O O Hf Hf Hf O O O O O Dy Dy O Dy Ta O O O O O O O Dy O Ta O O O O O Ta O Ta", "tags": "111011001010100101001111001110011000111011100111001000000111101000000110222122221111121121111222212122212212221121122211112111211122212211212121111111111111111111111111", "positions_angstrom": [[10.302, 9.76, 9.628], [9.228, 0.121, 12.497], [9.695, 8.268, 9.445], [8.092, 8.083, 7.638], [0.017, 2.07, 8.708], [6.216, 7.361, 13.071], [3.524, 4.917, 7.663], [3.116, 3.634, 6.719], [3.299, 8.347, 10.432], [4.098, 6.416, 5.171], [3.717, 0.469, 10.684], [0.769, 2.7, 5.742], [2.745, 7.289, 11.574], [2.774, 8.664, 6.141], [2.64, 6.227, 7.304], [7.692, 1.473, 9.568], [5.498, 5.743, 5.804], [1.428, 9.848, 9.772], [1.29, 6.825, 5.216], [4.812, 10.078, 5.735], [3.55, 5.887, 11.417], [3.21, 4.494, 10.682], [-0.109, 0.052, 13.55], [6.052, 1.778, 11.543], [6.309, 0.128, 5.929], [5.06, 5.32, 7.31], [5.255, 4.793, 13.192], [1.63, 4.29, 10.678], [3.627, 4.602, 9.174], [6.863, 2.955, 7.373], [2.055, 2.389, 6.698], [5.168, 2.017, 9.13], [1.154, 6.885, 11.5], [10.346, 6.828, 7.557], [1.585, 2.335, 8.256], [8.13, 5.674, 8.651], [7.804, 5.874, 16.228], [7.554, 2.162, 11.027], [8.526, 1.695, 12.295], [6.619, 6.899, 5.747], [0.599, 3.334, 11.44], [10.078, 0.497, 8.55], [6.582, 5.863, 11.015], [3.594, 10.123, 8.17], [2.75, 7.057, 5.91], [8.804, 1.598, 15.568], [7.852, 3.72, 10.706], [7.985, 9.626, 12.882], [6.418, 1.572, 5.17], [9.166, 7.465, 5.316], [2.868, 9.718, 15.324], [3.431, 10.082, 6.564], [10.021, 4.987, 5.805], [7.791, 7.989, 6.03], [2.642, 0.963, 6.2], [6.151, 4.342, 5.196], [6.517, 0.387, 7.514], [10.303, 6.127, 12.044], [9.67, 10.272, 11.008], [3.037, 9.804, 9.702], [4.664, 1.821, 10.663], [9.66, 3.036, 7.725], [7.9, 5.284, 10.276], [9.029, 7.041, 8.477], [10.364, 6.546, 5.946], [6.956, 3.012, 5.74], [6.589, 1.735, 8.4], [8.534, 3.008, 5.343], [9.867, 3.431, 6.151], [3.858, 2.023, 13.482], [6.436, 5.776, 12.672], [7.341, 9.453, 5.477], [5.437, 8.242, 23.596], [7.83, 9.991, 21.589], [2.63, 1.241, 23.544], [9.698, 6.695, 15.348], [5.108, 2.992, 21.785], [9.246, 1.238, 22.074], [5.437, 1.242, 23.597], [2.58, 9.992, 21.587], [10.001, 6.79, 19.341], [4.1, 7.968, 19.902], [8.809, 1.23, 19.727], [6.464, 1.326, 16.221], [3.407, 3.077, 19.364], [6.581, 9.991, 23.174], [1.783, 1.75, 15.453], [6.891, 2.486, 19.635], [3.995, 8.242, 22.07], [4.613, 2.149, 16.026], [7.842, 9.919, 19.434], [10.082, 4.73, 15.541], [-0.266, 2.908, 17.599], [5.108, 6.491, 21.784], [2.579, 2.992, 21.587], [0.188, 1.238, 23.6], [2.579, 6.495, 21.588], [2.757, 9.838, 18.094], [7.878, 4.742, 23.548], [6.704, 7.351, 17.005], [1.333, 6.488, 23.175], [5.437, 4.742, 23.598], [-0.142, 9.99, 21.787], [0.186, 10.292, 17.224], [6.582, 6.491, 23.175], [1.333, 2.989, 23.175], [9.668, 4.932, 19.791], [6.582, 2.99, 23.175], [0.187, 4.739, 23.603], [2.628, 4.741, 23.543], [1.491, 7.41, 19.065], [2.375, 4.848, 18.299], [7.829, 2.992, 21.59], [3.3, 7.851, 15.027], [7.782, 5.171, 13.305], [2.629, 8.242, 23.546], [9.245, 8.239, 22.075], [3.996, 4.742, 22.07], [3.096, 7.338, 17.073], [7.913, 6.624, 18.649], [7.602, 2.516, 17.713], [1.283, 8.565, 17.28], [-0.143, 6.489, 21.788], [1.183, 7.587, 15.448], [2.457, 2.275, 17.868], [9.225, 8.477, 20.009], [-0.143, 2.99, 21.79], [4.536, 9.954, 19.18], [6.992, 4.513, 19.618], [8.084, 8.236, 15.434], [0.189, 8.239, 23.6], [1.334, 9.988, 23.174], [9.245, 4.739, 22.076], [6.37, 8.587, 18.842], [7.878, 8.242, 23.549], [7.878, 1.24, 23.547], [6.231, 11.086, 19.789], [3.163, 0.827, 16.685], [3.997, 1.243, 22.072], [6.238, 6.264, 19.817], [5.108, 9.992, 21.784], [7.897, 10.477, 17.482], [7.829, 6.493, 21.59], [5.363, 7.909, 15.504], [9.875, 6.884, 13.385], [8.682, 3.444, 14.096], [1.566, 3.726, 16.385], [5.072, 10.67, 17.382], [1.956, 0.735, 13.593], [4.652, 3.365, 14.394], [10.326, 4.472, 12.387], [6.612, 2.933, 14.835], [6.204, 10.421, 14.797], [9.227, 6.08, 10.816], [1.124, 2.271, 12.451], [3.902, 3.138, 11.174], [4.213, 5.075, 19.992], [8.588, 4.496, 17.793], [3.322, 4.428, 15.197], [9.445, 1.236, 17.26], [3.076, 7.883, 13.053], [10.292, 2.602, 10.224], [10.103, 7.233, 17.374], [5.174, 2.883, 18.714], [5.246, 6.326, 18.022], [6.862, 8.806, 14.148], [3.738, 1.163, 20.021], [3.232, 6.472, 18.775]]}, "notes_on_the_results": {"known_limit": "Where our DFT code holds a lanthanide's 4f shell in the core, it uses pslibrary's PAW files with an added f projector. That projector was set by agreement with VASP, so a repeat in VASP isn't wholly independent. "}, "run_times": ["melt and quench of 2 cells with the learned potential PET-MAD, 64 runs (168 atoms): 2,017 to 6,355 s each on 4 vCPUs (AMD EPYC, Intel Xeon).", "r²SCAN relaxation in our DFT code, 128 runs (168 atoms): 111 to 1,017 s each on 16 vCPUs (AMD EPYC, Intel Xeon).", "HSE06 single point in our DFT code, 4 runs (168 atoms): 610 to 1,222 s each on 16 vCPUs (AMD EPYC, Intel Xeon)."]}